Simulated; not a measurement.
{"formula": "La3ZnAl", "space_group": "Cmcm", "property": "magnetic ground state among collinear orders", "method": {"name": "r²SCAN", "program": "dft", "known_error": "On metals with no moment on V to Ni or in an f shell in our tests, it told rightly whether a magnet has a net moment or is an antiferromagnet in 4 of 7, gave moments to 7 of 18 that have no magnetic order, and made weak magnets' moments several times too large. Its competing phases and elements may have used any of our builds. Put on one zero, their energies agreed within 0.13 meV per atom in nine of ten, but about one magnetic run in fifty ended in another state."}, "notes": ["The moments are spins alone, and a site's is that within a sphere whose radius is about 0.4 of its atom's shortest bond.", "A label such as La1 counts that element's sites, in the structure's order.", "The polarisation is averaged over about 0.1 eV.", "r²SCAN can give a metal moments that are too large, or that the real one lacks, and can choose the wrong order."], "caution": "Some of these results are doubtful; see the notes after them.", "structure": {"cell": {"a": 5.465, "b": 19.682, "c": 5.46}, "sites": [["La", "4c", 0, 0.0655, 0.25], ["La", "4c", 0, 0.2491, 0.25], ["La", "4c", 0, 0.4319, 0.25], ["Zn", "4c", 0, 0.655, 0.25], ["Al", "4c", 0, 0.8438, 0.25]], "relaxed_in": "r²SCAN", "starting_structure": "a calculated one from the Alexandria database"}, "values": {"magnetic_order": "ferromagnetic", "kind_of_order_is_decided_in_this_method": false, "net_moment_μB_per_formula_unit": 1.15, "magnetisation_T": 0.092, "site_moments_μB": {"La1": 0.24, "La2": 0.04, "La3": 0.22, "Zn": -0.04}, "spin_polarisation_at_fermi_level_percent": 35, "list_of_orders": [{"order": "parallel spins", "energy_meV_per_magnetic_atom": 0}, {"order": "spins opposed in none of the La1–La1 pairs at 5.46 Å, none of the La3–La3 pairs at 5.46 Å and all of the La1–La3 pairs at 7.21 Å", "energy_meV_per_magnetic_atom": 6.7}, {"order": "spins opposed in half of the La3–La3 pairs at 5.46 Å (0.2 μB on only half of the La)", "energy_meV_per_magnetic_atom": 10.1}]}, "ground_state": {"method": "r²SCAN", "program": "dft", "energy_above_hull_meV_per_atom": 43}, "notes_on_the_results": {"notes": ["By their coarse meshes of k-points, the list's energies can be several meV off.", "The magnetic order is undecided, since a rougher run with opposed spins, which are slight within the atomic spheres, ended near or below parallel spins and wasn't followed up. The values are for the lowest of the other states.", "No state is clearly lower than this one, of those found from 19 collinear starts. The list's distances and energies, per magnetic atom, are from rougher runs with fewer k-points, on the structure relaxed from parallel spins. With the two compared states relaxed and with the full k-points, the best other state lies 5.0 meV per magnetic atom higher. The list leaves out further states, from +11.5 up. One rougher run, whose opposed spins are slight within the atomic spheres, ended 3.1 meV per magnetic atom above parallel spins, and isn't counted among the other states. So parallel spins may lead by less or not at all. The atoms that count as magnetic here are 2/3 of the La."]}}